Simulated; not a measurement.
{"formula": "RbHgSiTe3", "space_group": "C2/m", "property": "Bader charges", "method": {"name": "r²SCAN+rVV10, with Bader's analysis of the density", "program": "our DFT code", "known_error": "In our tests on over 100 crystals, our DFT code's and VASP's mean charges of an element differed by 0.01 e in the median, and by about 0.3 e at most, in perchlorates, where our DFT code's match a calculation with all the electrons."}, "notes": ["Sites are numbered by element in the order of the structure's list, and are given only where an element's atoms differ by 0.05 e or more.", "A Bader charge is not an oxidation state: in a salt it's usually smaller, and in an alloy it also counts how the atoms share the space.", "Our own script averages the atoms' charges, and gives any maximum of the density on a bond between two like atoms of a non-metal or metalloid to those atoms.", "The values leave out spin–orbit coupling.", "The remaining notes are on the crystal's structure and ground state.", "Without spin–orbit coupling, a narrow gap in r²SCAN+rVV10 of a compound of Sb, Te, Hg or Tl can be too wide as well as too narrow."], "values": {"mean_charges_e": {"Rb": 0.81, "Hg": 0.13, "Si": 0.74, "Te": -0.56}, "charges_of_unlike_sites_e": {"Te1": -0.75, "Te2": -0.47}, "mean_basin_volumes_Å3": {"Rb": 29.6, "Hg": 31.0, "Si": 16.2, "Te": 44.7}}, "structure": {"cell": {"a": 12.789, "b": 8.188, "c": 8.369, "beta": 105.75}, "sites": [["Rb", "4i", 0.1547, 0, 0.7295], ["Hg", "4g", 0, 0.2735, 0], ["Si", "4i", 0.4917, 0, 0.636], ["Te", "4i", 0.3321, 0, 0.1479], ["Te", "8j", 0.112, 0.2453, 0.3249]], "relaxed_in": "r²SCAN+rVV10", "starting_structure": "a calculated one from the Alexandria database"}, "ground_state": {"method": "r²SCAN+rVV10", "program": "our DFT code", "energy_above_hull_meV_per_atom": 33, "magnetic_order": "none"}, "run_times": {"this_property": ["Our DFT code, r²SCAN+rVV10 single point with Bader charges (12 atoms, 100 k-points): 15 s on 16 vCPUs (Intel Xeon)."]}}